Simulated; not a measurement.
{"formula": "Zn2TiO4", "space_group": "P4_322", "property": "point defect", "of": {"defect": "Zn vacancy", "site": ["Zn", "4a", 0, 0.2432, 0]}, "method": {"name": "r²SCAN supercell at one k-point, searched from several starting structures in PBEsol, corrected for its size, and set against HSE06's band edges", "program": "VASP 6.6.1, with our DFT code for the band edges and the permittivity, and pydefect 0.10.1 for the correction", "known_error": "This sort of defect wasn't checked systematically, but donors' levels deeper than 0.1 eV were 0.4 eV from measured ones on average, and anion vacancies' 0.6 eV; formation energies were 0.5 eV off for Schottky and Frenkel pairs, nearly all in halides, and a like calculation of neutral oxygen vacancies was 0.8 eV off."}, "notes": ["At a charge of 0 or above, the vacancy's holes can bond the anions around it in many ways. So further starting structures brought those anions together, or moved one towards the empty site. The most promising new structures, if any, were also relaxed in r²SCAN, and count where it finds them clearly lower. A still lower one isn't ruled out.", "The remaining notes are on the crystal's structure and ground state.", "The gap in r²SCAN is typically 20 to 30% too narrow, by our tests."], "caution": "Some of these results are doubtful; see the notes after them.", "values": {"host_band_gap_eV": 4.16, "stable_charges": null, "transition_levels": [{"charges": "+3/+2", "above_valence_band_eV": 0.51, "below_conduction_band_eV": 3.65}, {"charges": "+2/+1", "above_valence_band_eV": 0.79, "below_conduction_band_eV": 3.37}, {"charges": "+1/0", "above_valence_band_eV": null, "below_conduction_band_eV": null}, {"charges": "0/-2", "above_valence_band_eV": null, "below_conduction_band_eV": null}], "formation_energy_with_fermi_level_at_valence_band_top_eV": {"+3": 1.24, "+2": 1.75, "+1": 2.54, "0": null, "-2": 5.23}, "formation_energy_with_fermi_level_in_mid_gap_eV": 1.07, "growth_for_these_energies": {"favours_the_defect": "most", "chemical_potentials_from_elements_at_0_K_eV": {"Zn": -2.17}, "in_equilibrium_with": ["the phases into which the crystal would decompose, in its place", "O₂ gas at 1000 K and 1 bar", "solid ZnO from the Materials Project"]}, "opposite_growth": {"chemical_potentials_from_elements_at_0_K_eV": {"Zn": 0.0}, "in_equilibrium_with": ["the phases into which the crystal would decompose, in its place", "elemental Zn"], "adds_to_formation_energy_eV": 2.17}, "unpaired_electrons": {"+3": 1, "+2": 2, "+1": 1, "0": 0, "-2": 0}}, "structure": {"cell": {"a": 5.999, "c": 8.38}, "sites": [["Zn", "4a", 0, 0.2432, 0], ["Zn", "4c", 0.2534, 0.2534, 0.625], ["Ti", "4b", 0.5, 0.2376, 0], ["O", "8d", 0.0244, 0.2646, 0.2503], ["O", "8d", 0.265, 0.4844, 0.0168]], "relaxed_in": "r²SCAN", "starting_structure": "a measured one from the Crystallography Open Database"}, "ground_state": {"method": "r²SCAN", "program": "our DFT code", "energy_above_hull_meV_per_atom": 13, "magnetic_order": "none"}, "notes_on_the_results": {"notes": ["Charges from +4 to −2 were calculated, in a supercell of 112 atoms whose images lie 11.9 Å apart. There, at one mean-value k-point, away from Γ, VASP relaxed 52 defect structures with PBEsol, and then, with r²SCAN, the best at each charge that the defect held. A relaxation stops, often at its first step in the second functional, once it is predicted to gain under 4 meV more in the first or 8 meV in the second, and that gain is counted. One that runs out of steps may have up to 50 meV left. The size correction (after Kumagai and Oba) uses a static permittivity of 20 to 27 by axis. Of two sites it is on the one that is lowest at a charge of −2, by 0.88 eV in PBEsol. Its other charges were started only there, and on another site its levels may differ.", "Aligned by the mean electrostatic potential, HSE06's valence-band top lies 0.85 eV below r²SCAN's, and its conduction-band bottom 0.54 eV above r²SCAN's, whose gap is 2.76 eV with the supercell's settings. Unless it is said below, a deep level stays put while those edges move, so its depth changes by that edge's shift.", "At a charge of −2, its 6 nearest O (at first 2.06 to 2.15 Å away) move about 0.1 Å outwards. At a charge of +1, with one unpaired electron and 86% of the atoms' spin on two O, one O atom nearby moves 1.1 Å, and then has 1 O at 1.34 Å, while one other O atom moves 0.8 Å. At a charge of +2, with two unpaired electrons and 88% of the atoms' spin on two O, one O atom nearby moves 1.0 Å, and then has 1 O at 1.23 Å, while one other O atom moves 1.0 Å. At a charge of +3, with one unpaired electron and 73% of the atoms' spin on three O, one O atom nearby moves 2.0 Å, into the empty site, and then has 2 O at 1.36 to 1.41 Å.", "These energies put the crystal 13 meV per atom above its competing phases of other formulas, which is within the functional's error, so it is taken as level with them, which narrows the chemical potentials' range or fixes them.", "The following capture's numbers are only for information, and aren't settled, since the energy of one of its two charges isn't. At a charge of +1 the defect can capture an electron from the conduction-band bottom, which frees 2.99 eV. The atoms then move, by 3.3 amu^½ Å in mass-weighted distance, and give 1.38 eV to phonons, so the emission peaks at 1.60 eV. Of that relaxation, 0.29 eV is the correction for the cell's size, mostly for the ions' polarisation beyond it. The motion and its forces are only those within the cell. By the forces that set off that motion, the phonons' mean energy is 85 meV, and so the Huang–Rhys factor is 16. That makes the band 0.80 eV wide at half its height in the cold, and 0.84 eV at 300 K. The two states' parabolas cross 0.47 eV up, which is the classical barrier to capture without light. Any error in HSE06's gap passes into these energies. This capture is at the level (+1/0), 1.17 eV above the valence-band top and 2.99 eV below the conduction-band bottom. That isn't among the levels above, since the state at a charge of 0 misses being stable by 0.28 eV where it comes nearest. In that state, its 6 nearest O (at first 2.06 to 2.15 Å away) move by up to 0.2 Å outwards and 0.4 Å inwards, and two O have formed a bond of 1.50 Å.", "The closed shell at a charge of 0 came out unstable beside a stable open one, from whose structure it wasn't started. So a lower form or spin of it may have been missed, and its energy and levels aren't settled. With the Fermi level at the valence-band top, Ti on Zn's site and a distant vacancy of Ti together cost 1.3 eV less, so there this vacancy may turn into such a pair.", "These numbers aren't settled, and are only for information. The charges that came out stable are +3, +2, +1 and −2. With the Fermi level at the valence-band top, the formation energy came out at 3.72 eV at a charge of 0. Counted from the valence-band top, the runs put the level (+1/−2) at 0.90 eV.", "With the Fermi level at the valence-band top, the formation energy is 2.39 eV at a charge of +4 and 4.36 eV at −1. By these runs those charges are never stable, and in a larger cell the defect may not keep +4.", "O₂ is taken as no richer than at 1000 K and 1 bar, and all else is at 0 K. With the Fermi level less than 1.55 eV below the conduction-band bottom its energy is below zero, so it would form until it had pushed the Fermi level back.", "The level (+3/+2) lies inside r²SCAN's own valence band, and would leave the gap if it moved with that edge to HSE06's. The level (+2/+1) lies inside r²SCAN's own valence band, and would leave the gap if it moved with that edge to HSE06's. By this method, the last hole at a charge of +3 is bound hardly more deeply, if at all, than one that traps itself in the perfect crystal, which gains 0.47 eV with its self-interaction avoided. So it may belong or pass to the host, and that charge may not be stable. Each charge's spin was chosen at a k-point that splits degenerate levels, and in PBEsol unless another came close there, so a higher one may be the true one. Only the nearest neighbours are listed, so longer bonds may be left out. In such a compound of Ti, HSE06's gap may be too wide as well as too narrow, and the levels' depths err with it. The edges' error also passes into the formation energies of charged states, and of those with a shallow or localised carrier."]}, "run_times": {"this_property": ["Our DFT code, r²SCAN single point (28 atoms, 36 k-points): 11 s on 4 vCPUs (AMD EPYC 9R45).", "Our DFT code, HSE06 single point with band energies (28 atoms, 32 k-points, bands at 3 k-points): 2.1 min on 16 vCPUs (AMD EPYC).", "Our DFT code, r²SCAN single point with band energies (28 atoms, 64 k-points, bands at 4 k-points): 30 s on 4 vCPUs (AMD EPYC).", "Our DFT code, r²SCAN DFPT Γ-point phonons, permittivity and Born charges with their ground state (28 atoms, 64 k-points, further k-points of its own for the field's response): 11 min on 4 vCPUs (Intel Xeon Platinum 8259CL).", "pydefect, finite-size charge corrections, 54 runs: 2 to 5 s each on 4 vCPUs, summing to 2.1 min.", "Its runs, timed or not, include those on the perfect crystal, and any on an element, but not those behind its hull of competing phases."]}}